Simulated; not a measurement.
{"formula": "Sc12Ni6Si", "space_group": "Im-3", "property": "electric field gradients and quadrupole couplings", "method": {"name": "r²SCAN", "program": "our DFT code", "known_error": "In our tests on 74 crystals, none a known magnet or with a U, 83 quadrupole couplings lay typically 10% from the measured ones, but small ones can be far off, and in four salts with nearly degenerate d orbitals Fe's Mössbauer splittings were mostly 1.6 to 3 times too large."}, "notes": ["The gradients are for atoms at rest. Vzz is the tensor's principal value of largest size. A coupling is the size of eQVzz/h, for the isotope's tabulated quadrupole moment Q (Stone, IAEA, INDC(NDS)-0833, 2021).", "The gradient at Ni is less sure than the known error says. In our repeats of gradients over 0.3 × 10²¹ V/m² that passed our other checks, our DFT code's and VASP's sizes differed by over a quarter at 17 of 48 sites of Ni and 12 of 44 of Ir, against 4% of all others.", "The gradients are those of the magnetic state, whose order, uneven filling of the orbitals or slight distortion can give a site a gradient or an asymmetry that the structure's symmetry forbids. Where it makes a site's atoms differ, the largest is given. An NQR line leaves out the hyperfine field of that order, which would split it."], "caution": "Some of these results are doubtful; see the notes after them.", "structure": {"cell": {"a": 8.93}, "sites": [["Sc", "24g", 0, 0.1867, 0.2965], ["Ni", "12e", 0.1328, 0, 0.5], ["Si", "2a", 0, 0, 0]], "relaxed_in": "r²SCAN", "starting_structure": "a calculated one from the Alexandria database"}, "values": {"sites": {"Sc": {"Vzz_1e21_V_per_m2": -2.09, "asymmetry": 0.22, "Vzz_axis": "at 83° to its shortest bond (to Ni)", "isotope": "45Sc", "quadrupole_coupling_size_MHz": 11.1, "highest_NQR_line_MHz": 2.37}, "Ni": {"Vzz_1e21_V_per_m2": -8.38, "asymmetry": 0.83, "isotope": "61Ni", "quadrupole_coupling_size_MHz": 32.8, "highest_NQR_line_MHz": 18.2}, "Si": {"Vzz_1e21_V_per_m2": 0.0}}}, "ground_state": {"method": "r²SCAN", "program": "our DFT code", "energy_above_hull_meV_per_atom": 35, "magnetic_order": "ferromagnetic", "kind_of_order_is_decided_in_this_method": false}, "notes_on_the_results": {"notes": ["At Ni, a coarser mesh of k-points may change the gradient by up to a quarter, or by 0.04 × 10²¹ V/m² where it is small.", "Where the asymmetry is near 1, Vzz's sign and axis say little.", "The remaining notes are on the crystal's structure and ground state.", "DFT often gives a metal weak moments that the real one lacks, so this one's may not be real."]}, "run_times": {"this_property": ["Our DFT code, r²SCAN single point with electric field gradients, 2 runs (19 atoms, spin-polarised): 34 s (500 k-points) and 49 s (256 k-points) on 16 vCPUs."]}}